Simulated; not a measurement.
{"formula": "Cr3B7O13I", "space_group": "F-43c", "property": "relaxed structure and formation energy", "method": {"name": "r²SCAN+U (U = 1 eV on Cr)", "program": "dft", "known_error": "On oxides and halides with a U in our tests, it missed measured formation enthalpies by 0.03 eV per atom and volumes by 1% on average. Its competing phases and elements may have used any of our builds. Put on one zero, their energies agreed within 0.13 meV per atom in nine of ten, but about one magnetic run in fifty ended in another state."}, "notes": ["A learned potential took the relaxation's first steps, and DFT finished it. No distortion of lower symmetry was looked for, except any that an order of spins or orbitals brings, so the crystal may be unstable against one.", "The values with spin–orbit coupling rest on a further run, with no atom moved and the spins started along c. All the others leave it out.", "The hull is built from a list of measured and predicted phases of these elements, in the same method. Most of those were relaxed by a learned potential and then loosely by DFT, which in a few left the potential's cell as it was.", "The energies of the metals with a U, and of O₂, F₂ and Cl₂, each have a shift that is fitted to measured formation enthalpies.", "A label such as B1 counts that element's sites, in the structure's order.", "Our list of phases has no other structure of this formula, so none was compared.", "In our tests on oxides, the gap in r²SCAN with a U missed measured ones by 0.5 eV on average, and was about as often too wide as too narrow.", "r²SCAN+U can choose the wrong magnetic order, or give one to a crystal that really has none."], "caution": "Some of these results are doubtful; see the notes after them.", "structure": {"cell": {"a": 12.191}, "sites": [["Cr", "24c", 0, 0.25, 0.25], ["B", "24d", 0.25, 0, 0], ["B", "32e", 0.0798, 0.0798, 0.0798], ["O", "8a", 0, 0, 0], ["O", "96h", 0.0193, 0.0958, 0.6795], ["I", "8b", 0.25, 0.25, 0.25]], "relaxed_in": "r²SCAN+U (U = 1 eV on Cr)", "before_relaxation": {"source": "a measured one from the Crystallography Open Database", "space_group": "F-43c", "cell": {"a": 12.214}, "sites": [["Cr", "24c", 0, 0.25, 0.25], ["B", "24d", 0.25, 0, 0], ["B", "32e", 0.0795, 0.0795, 0.0795], ["O", "8a", 0, 0, 0], ["O", "96h", 0.0195, 0.0966, 0.6795], ["I", "8b", 0.25, 0.25, 0.25]]}}, "values": {"formation_energy_eV_per_atom": -2.431, "energy_above_hull_meV_per_atom": 0, "band_gap_eV": 2.08, "gap_is_direct": false, "least_direct_gap_eV": 2.12, "density_g_per_cm3": 4.15, "volume_Å3_per_atom": 9.44, "magnetic_order": "antiferromagnetic", "kind_of_order_is_decided_in_this_method": true, "net_moment_μB_per_formula_unit": 0.0, "formation_energy_with_spin_orbit_eV_per_atom": -2.429, "band_gap_with_spin_orbit_eV": 2.05, "dimensions_of_bonding": 3, "is_polar": false, "nearest_neighbours_Å": {"B–O": 1.44, "Cr–O": 2.08, "Cr–I": 3.05}, "neighbours": {"Cr": "4 O at 2.08 Å and 2 I at 3.05 Å [CrO₄I₂ octahedron, angles 84 to 96°]", "B1": "4 O at 1.47 Å", "B2": "4 O (3 at 1.44 and 1 at 1.68 Å)", "O1": "4 B at 1.68 Å", "O2": "2 B at 1.44 and 1.47 Å (118° apart) and 1 Cr at 2.08 Å", "I": "6 Cr at 3.05 Å"}, "shortest_distances_of_other_pairs_Å": {"Cr–B": 3.05}, "lowest_mixture_of_other_formulas": [{"formula": "B2O3", "space_group": "P3_121", "share_of_atoms": 0.556, "formation_energy_eV_per_atom": -2.632, "structure_is_from": "the Materials Project"}, {"formula": "CrBO3", "space_group": "R-3c", "share_of_atoms": 0.347, "formation_energy_eV_per_atom": -2.55, "structure_is_from": "the Materials Project"}, {"formula": "CrI2", "space_group": "C2/m", "share_of_atoms": 0.062, "formation_energy_eV_per_atom": -0.583, "structure_is_from": "the Materials Project"}, {"formula": "Cr", "share_of_atoms": 0.035}], "energy_above_that_mixture_meV_per_atom": -46}, "measured": ["Measured at an unlisted temperature: a = 12.214 Å (Acta Crystallographica C 43, 1243, 1987; COD 2018881). The relaxed volume is 0.6% smaller. In the measured cell, the relaxed fractional coordinates put every atom within 0.01 Å of its measured place.", "Measured: density 4.13 g/cm³ (cubic boracite, from X-ray cell, X-ray diffraction).", "Measured: volume 9.49 Å³/atom (diffraction)."], "notes_on_the_results": {"notes": ["Through its 4 O and 2 I, Cr shares corners with 10 Cr (Cr–I–Cr 90 to 180°) and 8 B. Through its 4 O, B1 shares corners with 4 Cr and 4 B (B–O–B 118°). Through its 4 O, B2 shares corners with 3 Cr and 6 B (B–O–B 109 to 118°).", "The formation energy is relative to Cr's fitted energy, α-rhombohedral B, O₂'s fitted energy and solid I₂.", "The relaxed crystal is itself among the listed phases, one from the Materials Project, and the Materials Project or the COD lists a sample in its space group.", "The lowest calculated mixture of competing phases rests on the fitted energy of Cr, with which that metal's compounds are usually off by 0.1 eV for each of its atoms, and seldom by over 0.3. Alloys and other metal-rich compounds of Cr are left out in r²SCAN+U, and one of them might lower the mixture.", "Occupations of the d shells' natural orbitals, out of 1 for each spin, with U = 1 eV on Cr: Cr, majority 0.99 × 3, 0.96, 0.21 and minority 0.15, 0.10, 0.04 × 2, 0.03.", "The electrons with a U may settle in several states, and this is the lowest that a search found in this cell.", "The band gap is indirect, from L to X. The least direct gap lies at L."]}, "run_times": {"relaxation_and_ground_state": ["The learned potential PET-OMat, first guess at the structure, which DFT may not use (48 atoms): 14 s on 4 vCPUs (AMD EPYC).", "r²SCAN+U single point, 4 runs (48 atoms, spin-polarised): from 28 s (3×3×3 k-mesh, light settings) to 37 s (32 k-points, light settings) on 4 vCPUs (AMD EPYC), summing to 2.1 min.", "r²SCAN+U single point, 12 runs (spin-polarised): from 11 s (48 atoms, 16 k-points, light settings) to 52 s (48 atoms, 5×5×5 k-mesh) on 16 vCPUs (AMD EPYC), summing to 4.4 min.", "r²SCAN+U search for the lowest filling of the orbitals, 2 runs (48 atoms, 2×2×2 k-mesh, spin-polarised, light settings): 34 to 56 s each on 4 vCPUs (AMD EPYC).", "r²SCAN+U relaxation (48 atoms, 3×3×3 k-mesh, spin-polarised, 6 steps): 25 s on 16 vCPUs (AMD EPYC).", "r²SCAN+U single point with band energies, 3 runs (48 atoms, spin-polarised): from 20 s (16 k-points, bands at 9 k-points) to 1.7 min (5×5×5 k-mesh, bands at 33 k-points) on 16 vCPUs (AMD EPYC), summing to 3.5 min.", "r²SCAN+U+SOC single point with band energies (48 atoms, 16 k-points, bands at 9 k-points): 81 s on 16 vCPUs (AMD EPYC).", "Together these used 2.8 vCPU-hours."]}}